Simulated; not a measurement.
{"formula": "CuNiF6", "space_group": "R-3", "property": "magnetic ordering temperature, exchange couplings and magnons", "method": {"name": "r²SCAN+U (U = 2.4 eV on Ni) fit to collinear orders' energies, with a classical Monte Carlo", "program": "The DFT code and UppASD 6.0.2", "known_error": "On oxides and fluorides with a U it was mostly too low, and came within a quarter of the measured ordering temperature for 7 of 9 in our first test but only 1 of 11 in a second, where it gave 0.1 to 2 times the measured one, and it was far too high for a ferromagnetic iodide."}, "notes": ["These values belong to the calculated collinear order, which may well not be the real one, and another order would have others.", "The Curie–Weiss temperature is much rougher than an ordering temperature, and can have the wrong sign where couplings compete.", "With a U the couplings and magnons may still be too strong. Classical spins order too low, which can hide that in the temperature.", "The remaining notes are on the crystal's structure and ground state.", "r²SCAN+U can choose the wrong magnetic order, or give one to a crystal that really has none."], "caution": "Some of these results are doubtful; see the notes after them.", "structure": {"cell": {"a": 4.894, "c": 12.991}, "sites": [["Cu", "3a", 0, 0, 0], ["Ni", "3b", 0, 0, 0.5], ["F", "18f", -0.0011, 0.3725, 0.2499]], "relaxed_in": "r²SCAN+U (U = 2.4 eV on Ni)", "starting_structure": "a calculated one from the Materials Cloud three-dimensional crystals database, as copied in the data set Massive Atomic Diversity"}, "values": {"curie_temperature_K": null}, "ground_state": {"method": "r²SCAN+U", "program": "dft", "energy_above_hull_meV_per_atom": 21, "magnetic_order": "ferrimagnetic", "kind_of_order_is_decided_in_this_method": false}, "notes_on_the_results": {"notes": ["This fit gave KCuF₃ five times its measured temperature, so with spins on Cu none of the figures below is given as a value.", "The couplings are from the energies of collinear orders, with the relaxed crystal held. 15 runs were made, in cells of up to 32 atoms, of which 1 is left out, for moments that changed their sizes or directions. The k-meshes have 30 to 100 points.", "They are fitted to E = −Σ J e·e over pairs of unit vectors, so a positive J favours parallel spins. There are 7 couplings, out to 6.5 Å, which take in those of longer bonds. Of the couplings, 3 are too small to tell from none, and taken as none. The fit misses the energies by 0.13 meV per spin, where those energies span 150 meV per spin. The spins are Cu 2.0 and Ni 3.0 μB, by the orders' net moments.", "The chief couplings in meV, each with the first atom's number of such neighbours and how their spins lie: Cu–Ni −25.1 (6 at 3.56 Å, opposed); Ni–Ni +0.28 (6 at 4.89 Å, parallel), −0.21 (6 at 5.17 Å, parallel); Cu–Cu −0.27 (6 at 5.17 Å, parallel).", "All of one atom's couplings add up to: Cu +149, Ni +151 meV. In such a sum each counts as positive where it favours this order. In the model, parallel spins lie 150 meV per spin above this order, with the structure held.", "In the model this order is stable against every small turn, so no spiral, canting or other order lies lower.", "In a classical Monte Carlo (UppASD) it orders at 420 K, against 579 K in mean field. The Curie–Weiss temperature is −538 K. In a ferrimagnet the Curie–Weiss temperature describes only the susceptibility far above the transition, and says little about the transition itself.", "Magnons, by UppASD's linear spin-wave theory without anisotropy: their band is 149 meV wide, and the stiffness D of ħω = Dq² is 1240 meV Å². That is an exchange stiffness A of 5.5 pJ/m.", "With the same couplings, quantum spins that all had one S would have mean-field and Curie–Weiss temperatures (S + 1)/S times as large as these classical ones. But the model's moments differ in size, and if the real spins do too, no such factor holds.", "The remaining notes are on the crystal's structure and ground state.", "The crystal has moments on Cu, which has no U, and in our tests on such compounds the gap in r²SCAN+U was typically a third of HSE06's."]}, "run_times": {"this_property": ["r²SCAN+U single point, 5 runs (spin-polarised): from 12 s (8 atoms, 100 k-points) to 30 s (16 atoms, 50 k-points) on 4 vCPUs (AMD EPYC), summing to 1.7 min.", "r²SCAN+U single point, 10 runs (spin-polarised): from 12 s (16 atoms, 60 k-points) to 34 s (32 atoms, 30 k-points) on 16 vCPUs, summing to 3.7 min.", "UppASD, classical Heisenberg Monte Carlo temperature scan with the model's ground state and spin waves (2 spins and 15 couplings per cell, supercells of some thousands of spins): 19 s on 16 vCPUs (Intel Xeon).", "Together these used 71 vCPU-minutes."]}}